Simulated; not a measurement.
{"formula": "Sr2VMoO6", "space_group": "P4/mmm", "property": "magnetic ground state among collinear orders", "method": {"name": "r²SCAN+U (U = 1 eV on V and 2.7 eV on Mo)", "program": "our DFT code", "known_error": "On oxides and halides with a U in our tests, it told rightly whether a magnet has a net moment or is an antiferromagnet in 158 of 184, missed measured ordered moments by 0.3 μB on average, and gave an order to 10 of 11 that really have none. Its competing phases and elements may have used any of our builds. Put on one zero, their energies agreed within 0.13 meV per atom in nine of ten, but about one magnetic run in fifty ended in another state."}, "notes": ["The moments are spins alone, and a site's is that within a sphere whose radius is about 0.4 of its atom's shortest bond. That holds only a third to three quarters of a 4d or 5d ion's spin.", "In r²SCAN+U, our DFT code puts Mo₂O₃, of which our lists have no measured sample, 0.2 eV per Mo below a mixture of Mo and MoO₂, with the metal at its fitted energy. VASP, whose U acts on other orbitals, puts it 0.1 eV above. So the energy of a reaction in which trivalent Mo changes its valence is unsure by a few tenths of an eV per Mo, which can bear on the energy above the hull.", "A U can give moments to a compound with one d electron that really has none, as it does the metal SrVO₃, and VO₂, whose ions really pair."], "caution": "Some of these results are doubtful; see the notes after them.", "structure": {"cell": {"a": 3.946, "c": 7.837}, "sites": [["Sr", "2g", 0, 0, 0.2296], ["V", "1c", 0.5, 0.5, 0], ["Mo", "1d", 0.5, 0.5, 0.5], ["O", "2e", 0, 0.5, 0.5], ["O", "2f", 0, 0.5, 0], ["O", "2h", 0.5, 0.5, 0.237]], "relaxed_in": "r²SCAN+U (U = 1 eV on V and 2.7 eV on Mo)", "starting_structure": "a calculated one from the Materials Project"}, "values": {"magnetic_order": "antiferromagnetic", "kind_of_order_is_decided_in_this_method": true, "net_moment_μB_per_formula_unit": 0.0, "site_moments_μB": {"V": [0.78, -0.78], "Mo": [0.94, -0.94]}, "list_of_orders": [{"order": "spins opposed in none of the Mo–V pairs at 3.89 Å, half of the V–V pairs at 3.97 Å and half of the Mo–Mo pairs at 3.97 Å", "energy_meV_per_magnetic_atom": -49}, {"order": "the ground state's order (spins opposed in none of the Mo–V pairs at 3.89 Å, all of the V–V pairs at 3.97 Å and all of the Mo–Mo pairs at 3.97 Å)", "energy_meV_per_magnetic_atom": -43}, {"order": "spins opposed in half of the Mo–V pairs at 3.89 Å, half of the V–V pairs at 3.97 Å and half of the Mo–Mo pairs at 3.97 Å", "energy_meV_per_magnetic_atom": -34}, {"order": "spins opposed in all of the Mo–V pairs at 3.89 Å, all of the V–V pairs at 3.97 Å and all of the Mo–Mo pairs at 3.97 Å", "energy_meV_per_magnetic_atom": -13.8}, {"order": "parallel spins", "energy_meV_per_magnetic_atom": 0}, {"order": "Mo opposed to V (spins opposed in all of the Mo–V pairs at 3.89 Å, none of the V–V pairs at 3.97 Å and none of the Mo–Mo pairs at 3.97 Å)", "energy_meV_per_magnetic_atom": 39}]}, "ground_state": {"method": "r²SCAN+U", "program": "our DFT code", "energy_above_hull_meV_per_atom": 24}, "notes_on_the_results": {"notes": ["By their coarse meshes of k-points, the list's energies can be several meV off.", "Another structure of this formula, one built by analogy with a form of Sr₂MnMoO₆, in space group I4/m, lies 17 meV per atom below the crystal.", "The lowest calculated mixture of competing phases rests on the fitted energy of Mo, with which that metal's compounds are usually off by 0.1 eV for each of its atoms, and seldom by over 0.3. Alloys and other metal-rich compounds of Mo are left out in r²SCAN+U, and one of them might lower the mixture.", "Spins are parallel out to 3.92 Å, and opposed in all of the Mo–Mo pairs at 3.95 Å and in all of the V–V pairs at 3.95 Å. The spins form alternating (110) layers, 2.8 Å apart. The pairs that O bridges at over 140° are Mo–O–V at 3.92 Å (180°), all parallel; Mo–O–Mo at 3.95 Å (180°), all opposed; and V–O–V at 3.95 Å (180°), all opposed.", "This is the lowest state found from 11 collinear starts. The list's distances and energies, per V or Mo atom, are from rougher runs with fewer k-points, on the structure relaxed from parallel spins. With the two compared states relaxed and with the full k-points, this state lies 61 meV per V or Mo atom below parallel spins. The order that is lowest in the list ends 0.6 meV per V or Mo atom above this one. The list leaves out further states, from −31 up.", "The V and Mo ions lie on a symmetry axis and, by a rough count from the net moment, may have their d level partly filled, and only parallel spins, which gained nothing by it, were started from a Jahn–Teller distortion that alternates from ion to ion. So r²SCAN+U could have missed a gap that needs such a distortion, or an order of the orbitals or charges.", "The electrons with a U may settle in several states, and this is the lowest that a search found in this cell.", "The crystal comes out as a metal with its U, which suits insulators: a U favours moments, and an order of charges or orbitals that would open a gap can be missed."]}}